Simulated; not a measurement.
{"series": "Ions by the loss of thf from MF4(thf), in the gas", "what_changes": "the central atom, M", "about": "These values are gathered from the members' own records, and the series may have further members that aren't given here. A pair of members is compared in the methods that have both. The methods disagree on it if two put it in opposite orders, each by more than any stated margin, and it's otherwise too close to tell if one is within that margin. Signs are counted likewise. A percentage is null where the mean size is within the margin. Agreement between methods doesn't show that they're right.", "quantities": [{"quantity": "the threshold at 0 K of dissociative ionisation, in eV", "methods_and_checks": ["A threshold is the least energy that an electron has to bring for the parts at rest, with no barrier or resonance calculated, and a negative one means that the step gives out energy. Single points in PySCF, in a triple-zeta basis with diffuse functions (quadruple zeta for CCSD(T)), on ωB97X-D3(BJ) structures, with a shared spin–orbit shift and, unless the value is vertical, zero-point energy. A member may never have been made. Each ion has the lowest form that any start reached. Other isomers weren't searched for, and may lie lower. The check that follows covers only the members that are marked as within it. On 16 measured thresholds of dissociative ionisation (of halomethanes, three hydrides and three carbonyls), ωB97M-V is off by a mean of 0.25 eV (2.1%), which passes the limit of 3% that was set beforehand, as do its trends."], "members": [{"member": "e⁻ + TiF4(thf) → TiF4⁺ + THF + 2 e⁻", "ωB97M-V": 15.12, "PBE0-D3(BJ)": 14.98, "r²SCAN-D4": 15.05, "B2GP-PLYP-D3(BJ)": 15.19}, {"member": "e⁻ + ZrF4(thf) → ZrF4⁺ + THF + 2 e⁻", "ωB97M-V": 14.81, "PBE0-D3(BJ)": 14.56, "r²SCAN-D4": 14.43, "B2GP-PLYP-D3(BJ)": 15.1}, {"member": "e⁻ + HfF4(thf) → HfF4⁺ + THF + 2 e⁻", "ωB97M-V": 15.1, "PBE0-D3(BJ)": 14.83, "r²SCAN-D4": 14.75, "B2GP-PLYP-D3(BJ)": 15.38}, {"member": "e⁻ + SiF4(thf) → SiF4⁺ + THF + 2 e⁻", "ωB97M-V": 15.4, "PBE0-D3(BJ)": 15.16, "r²SCAN-D4": 14.99, "B2GP-PLYP-D3(BJ)": 15.6}, {"member": "e⁻ + GeF4(thf) → GeF4⁺ + THF + 2 e⁻", "ωB97M-V": 15.32, "PBE0-D3(BJ)": 15.06, "r²SCAN-D4": 14.95, "B2GP-PLYP-D3(BJ)": 15.55}, {"member": "e⁻ + SnF4(thf) → SnF4⁺ + THF + 2 e⁻", "ωB97M-V": 15.1, "PBE0-D3(BJ)": 14.82, "r²SCAN-D4": 14.72, "B2GP-PLYP-D3(BJ)": 15.34}], "agreement": {"margin": 0.05, "all methods": {"on_each_member's_sign": {"agree": 6, "disagree": 0}, "on_each_pair's_order": {"agree": 9, "disagree": 4, "too_close_to_tell": 2}}, "PBE0-D3(BJ) against ωB97M-V": {"on_each_member's_sign": {"agree": 6, "disagree": 0}, "on_each_pair's_order": {"agree": 12, "disagree": 0, "too_close_to_tell": 3}, "mean_difference": -0.24, "mean_absolute_difference_as_percent_of_the_mean_size": 1.6, "mean_absolute_difference_in_changes_between_members_as_percent_of_their_mean_size": 22.0}, "r²SCAN-D4 against ωB97M-V": {"on_each_member's_sign": {"agree": 6, "disagree": 0}, "on_each_pair's_order": {"agree": 9, "disagree": 2, "too_close_to_tell": 4}, "mean_difference": -0.327, "mean_absolute_difference_as_percent_of_the_mean_size": 2.2, "mean_absolute_difference_in_changes_between_members_as_percent_of_their_mean_size": 49.6}, "B2GP-PLYP-D3(BJ) against ωB97M-V": {"on_each_member's_sign": {"agree": 6, "disagree": 0}, "on_each_pair's_order": {"agree": 11, "disagree": 0, "too_close_to_tell": 4}, "mean_difference": 0.218, "mean_absolute_difference_as_percent_of_the_mean_size": 1.4, "mean_absolute_difference_in_changes_between_members_as_percent_of_their_mean_size": 37.2}}}, {"quantity": "the threshold at 0 K of dissociative attachment, with the electron on what remains, in eV", "methods_and_checks": ["A threshold is the least energy that an electron has to bring for the parts at rest, with no barrier or resonance calculated, and a negative one means that the step gives out energy. Single points in PySCF, in a triple-zeta basis with diffuse functions (quadruple zeta for CCSD(T)), on ωB97X-D3(BJ) structures, with a shared spin–orbit shift and, unless the value is vertical, zero-point energy. A member may never have been made. Each ion has the lowest form that any start reached. Other isomers weren't searched for, and may lie lower. Thresholds of attachment aren't checked against measurements."], "members": [{"member": "e⁻ + TiF4(thf) → TiF4⁻ + THF", "ωB97M-V": -1.02, "PBE0-D3(BJ)": -0.9, "r²SCAN-D4": -0.41, "B2GP-PLYP-D3(BJ)": -0.85}, {"member": "e⁻ + ZrF4(thf) → ZrF4⁻ + THF", "ωB97M-V": 0.45, "PBE0-D3(BJ)": 0.36, "r²SCAN-D4": 0.39, "B2GP-PLYP-D3(BJ)": 0.52}, {"member": "e⁻ + HfF4(thf) → HfF4⁻ + THF", "ωB97M-V": 0.69, "PBE0-D3(BJ)": 0.55, "r²SCAN-D4": 0.59, "B2GP-PLYP-D3(BJ)": 0.73}, {"member": "e⁻ + SiF4(thf) → SiF4⁻ + THF", "ωB97M-V": 0.64, "PBE0-D3(BJ)": 0.44, "r²SCAN-D4": 0.48, "B2GP-PLYP-D3(BJ)": 0.65}, {"member": "e⁻ + GeF4(thf) → GeF4⁻ + THF", "ωB97M-V": -0.87, "PBE0-D3(BJ)": -0.96, "r²SCAN-D4": -0.91, "B2GP-PLYP-D3(BJ)": -0.75}, {"member": "e⁻ + SnF4(thf) → SnF4⁻ + THF", "ωB97M-V": -1.4, "PBE0-D3(BJ)": -1.51, "r²SCAN-D4": -1.45, "B2GP-PLYP-D3(BJ)": -1.36}], "agreement": {"margin": 0.05, "all methods": {"on_each_member's_sign": {"agree": 6, "disagree": 0}, "on_each_pair's_order": {"agree": 13, "disagree": 1, "too_close_to_tell": 1}}, "PBE0-D3(BJ) against ωB97M-V": {"on_each_member's_sign": {"agree": 6, "disagree": 0}, "on_each_pair's_order": {"agree": 13, "disagree": 1, "too_close_to_tell": 1}, "mean_difference": -0.085, "mean_absolute_difference_as_percent_of_the_mean_size": 14.8, "mean_absolute_difference_in_changes_between_members_as_percent_of_their_mean_size": 10.6}, "r²SCAN-D4 against ωB97M-V": {"on_each_member's_sign": {"agree": 6, "disagree": 0}, "on_each_pair's_order": {"agree": 13, "disagree": 1, "too_close_to_tell": 1}, "mean_difference": 0.0333, "mean_absolute_difference_as_percent_of_the_mean_size": 20.1, "mean_absolute_difference_in_changes_between_members_as_percent_of_their_mean_size": 24.1}, "B2GP-PLYP-D3(BJ) against ωB97M-V": {"on_each_member's_sign": {"agree": 6, "disagree": 0}, "on_each_pair's_order": {"agree": 14, "disagree": 0, "too_close_to_tell": 1}, "mean_difference": 0.075, "mean_absolute_difference_as_percent_of_the_mean_size": 8.9, "mean_absolute_difference_in_changes_between_members_as_percent_of_their_mean_size": 6.4}}}]}